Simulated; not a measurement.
{"formula": "Ba3SrTc2N6", "space_group": "P-3m1", "property": "refractive index and optical absorption", "method": {"name": "r²SCAN by independent particles, moved to HSE06's gap, without excitons, local fields, phonons or spin–orbit coupling", "program": "dft", "known_error": "In our tests on 54 crystals with direct gaps over 1.2 eV, it missed the refractive index measured below the gap by 3% on average, while Abbe numbers were about a quarter too high, and absorption near the edge was often only half the measured."}, "notes": ["The onsets share the error of HSE06's gap. In our tests on 150 semiconductors to which it gave 1 to 4 eV, HSE06 missed the measured gap by 0.3 eV on average, and was up to about 1 eV too narrow in ionic ones.", "The remaining notes are on the crystal's structure and ground state.", "The gap in r²SCAN is typically 20 to 30% too narrow, by our tests."], "values": {"refractive_index_at_long_wavelengths": 2.33, "electronic_permittivity": 5.45, "refractive_index_at_589_nm": 2.48, "refractive_index_at_589_nm_by_polarisation": {"across c": 2.53, "along c": 2.39}, "birefringence_at_long_wavelengths": 0.16, "birefringence_at_589_nm": 0.142, "abbe_number": null, "onset_of_direct_absorption_at_1_per_μm_eV": 2.69, "onset_above_band_gap_eV": 0.18, "onset_of_direct_absorption_at_10_per_μm_eV": 3.98, "direct_absorption_at_589_nm_per_μm": 0, "efficiency_of_an_ideal_solar_cell_0.5_μm_thick_by_direct_absorption_percent": 9.4}, "structure": {"cell": {"a": 6.348, "c": 7.376}, "sites": [["Ba", "1a", 0, 0, 0], ["Ba", "2d", "1/3", "2/3", 0.2789], ["Sr", "1b", 0, 0, 0.5], ["Tc", "2d", "1/3", "2/3", 0.7628], ["N", "6i", 0.174, 0.826, 0.7304]], "relaxed_in": "r²SCAN", "starting_structure": "a calculated one from the Alexandria database"}, "ground_state": {"method": "r²SCAN", "program": "dft", "energy_above_hull_meV_per_atom": 8, "magnetic_order": "none"}, "notes_on_the_results": {"notes": ["Every transition is moved up by 0.81 eV, which makes the least direct gap 2.52 eV, as in HSE06. That is also its band gap.", "The transition across r²SCAN's least direct gap, at A, is weak: its Kane energy 2|p|²/m is 0.09 eV, as a mean over polarisations (0.14 across c and 0.00 along c). That is summed over the 2 transitions within about 0.03 eV of the lowest. The first transition at that point whose mean Kane energy is 1 eV or more lies 1.78 eV higher.", "Some polarisation reaches 1 per μm at 2.65 eV, and at 2.78 eV all of them do, a spread of 0.13 eV. By axis, it is first reached at 2.78 eV across c and 2.65 eV along c.", "Up to 10 eV, the mean ε₂, smoothed by 0.1 eV, has peaks of 1.1 at 3.2 eV, 8.4 at 4.5 eV, 7.7 at 5.4 eV and 7.3 at 6.5 eV.", "The mean index rises by 0.1584 from 656 to 486 nm, for an Abbe number of 9.4, which doesn't count, since the crystal absorbs at or near those wavelengths.", "Sunlight (AM1.5G) offers 6.0 mA/cm² above the band gap of 2.52 eV, of which a film 500 nm thick on a mirror, with no reflection at its front, absorbs 4.6. With only the radiative loss of a perfect absorber with that gap, a film's efficiency would be 9.4%."]}, "run_times": {"this_property": ["HSE06 single point with band energies (12 atoms, 36 k-points, bands at 3 k-points): 16 s on 16 vCPUs (Intel Xeon).", "r²SCAN single point with independent-particle optics (12 atoms, 100 k-points, 129 bands, k·p interpolation between the k-points): 30 s on 4 vCPUs (AMD EPYC).", "r²SCAN single point with independent-particle optics (12 atoms, 100 k-points, 1 k-point for the optics, 51 empty bands): 11 s on 4 vCPUs (AMD EPYC).", "Together these used 7.0 vCPU-minutes."]}}